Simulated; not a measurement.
{"series": "Knocking Si, kicked without its ligands, off Si(111), with one H on each top Si atom, along the normal, after a modification (added HF)", "what_changes": "the coverage, and with it the site", "about": "These values are gathered from the members' own records, and the series may have further members that aren't given here. A pair of members is compared in the methods that have both. The methods disagree on it if two put it in opposite orders, each by more than any stated margin, and it's otherwise too close to tell if one is within that margin. Signs are counted likewise. A percentage is null where the mean size is within the margin. Agreement between methods doesn't show that they're right.", "quantities": [{"quantity": "the frozen removal energy, in eV", "methods_and_checks": ["In VASP, on few k-points. The energy to take the kicked atoms far away with every atom frozen, theirs and the slab's, as single points on the r²SCAN structure. The slab and the free atoms are each neutral, and each the lowest that a few starting spins led to. The other methods start from r²SCAN's electronic states, and only rVV10 has long-range dispersion. Nothing relaxes, so it's more than a desorption energy. It can't be measured."], "members": [{"member": "2 in the cell, or 1.7 per nm²: Si from atom 59, with 4 bonds to F, H and Si", "note": "Its own record lists doubts.", "r²SCAN": 15.32, "r²SCAN+rVV10": 15.43, "PBEsol": 15.14, "RPBE": 13.98, "HSE06": 15.53}, {"member": "3 in the cell, or 2.6 per nm²: Si from atom 52, with 4 bonds to F and Si", "note": "Its own record lists doubts.", "r²SCAN": 17.95, "r²SCAN+rVV10": 18.07, "PBEsol": 17.79, "RPBE": 16.24, "HSE06": 18.09}], "agreement": {"margin": 0.1, "all methods": {"on_each_member's_sign": {"agree": 2, "disagree": 0}, "on_each_pair's_order": {"agree": 1, "disagree": 0}}, "r²SCAN+rVV10 against r²SCAN": {"on_each_member's_sign": {"agree": 2, "disagree": 0}, "on_each_pair's_order": {"agree": 1, "disagree": 0}, "mean_difference": 0.115, "mean_absolute_difference_as_percent_of_the_mean_size": 0.7, "mean_absolute_difference_in_changes_between_members_as_percent_of_their_mean_size": 0.4}, "PBEsol against r²SCAN": {"on_each_member's_sign": {"agree": 2, "disagree": 0}, "on_each_pair's_order": {"agree": 1, "disagree": 0}, "mean_difference": -0.17, "mean_absolute_difference_as_percent_of_the_mean_size": 1.0, "mean_absolute_difference_in_changes_between_members_as_percent_of_their_mean_size": 0.8}, "RPBE against r²SCAN": {"on_each_member's_sign": {"agree": 2, "disagree": 0}, "on_each_pair's_order": {"agree": 1, "disagree": 0}, "mean_difference": -1.53, "mean_absolute_difference_as_percent_of_the_mean_size": 9.2, "mean_absolute_difference_in_changes_between_members_as_percent_of_their_mean_size": 14.1}, "HSE06 against r²SCAN": {"on_each_member's_sign": {"agree": 2, "disagree": 0}, "on_each_pair's_order": {"agree": 1, "disagree": 0}, "mean_difference": 0.175, "mean_absolute_difference_as_percent_of_the_mean_size": 1.1, "mean_absolute_difference_in_changes_between_members_as_percent_of_their_mean_size": 2.7}}}]}